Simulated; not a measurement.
{"formula": "RbPaS3", "space_group": "Pm-3m", "property": "point defect", "of": {"defect": "Ni on Pa's site"}, "method": {"name": "HSE06 supercell at one k-point, with the atoms held where r²SCAN+rVV10 left them after a search in PBEsol, and corrected for its size", "program": "VASP 6.6.1, with our DFT code for the band gap and the permittivities, and pydefect 0.10.1 for the correction", "known_error": "Twelve levels of V to Ni in five semiconductors, none an oxide or halide, lay 0.2 eV too near the valence band on average and up to 0.75."}, "notes": ["Charges from +1 to −4 were calculated, in a supercell of 50 atoms whose images lie 11.7 Å apart. There, at one mean-value k-point, away from Γ, VASP relaxed 29 defect structures with PBEsol, and then, with r²SCAN+rVV10, the best at each charge that the defect held. A relaxation stops, often at its first step in the second functional, once it is predicted to gain under 4 meV more in the first or 8 meV in the second, and that gain is counted. One that runs out of steps may have up to 50 meV left. The size correction (after Kumagai and Oba) uses a static permittivity of 26.", "Only the nearest neighbours are listed, so longer bonds may be left out.", "The remaining notes are on the crystal's structure and ground state.", "Few compounds of Pa have been made, so a missing competing phase is likelier than usual.", "The gap in r²SCAN+rVV10 is typically 20 to 30% too narrow, by our tests.", "With spin–orbit coupling a gap in r²SCAN+rVV10 is usually too narrow, so it needn't be nearer the real one than the gap without."], "caution": "Some of these results are doubtful; see the notes after them.", "structure": {"cell": {"a": 5.238}, "sites": [["Rb", "1a", 0, 0, 0], ["Pa", "1b", 0.5, 0.5, 0.5], ["S", "3c", 0, 0.5, 0.5]], "relaxed_in": "r²SCAN+rVV10", "starting_structure": "a calculated one from the Open Quantum Materials Database"}, "values": {"host_band_gap_eV": 2.12, "stable_charges": null, "transition_levels": [{"charges": "0/-3", "above_valence_band_eV": null, "below_conduction_band_eV": null}]}, "ground_state": {"method": "r²SCAN+rVV10", "program": "our DFT code", "energy_above_hull_meV_per_atom": 0, "magnetic_order": "none"}, "notes_on_the_results": {"notes": ["VASP then ran HSE06 on six of the defect's structures and on the perfect cell, with the atoms held. Those are the states that were stable in r²SCAN or might become so, with any other spin that lay lowest in PBEsol but that neither of the two could hold, and the hybrid hasn't tested any other charge. The valence-band top is the perfect cell's highest level, moved by r²SCAN's step from its k-point to the true top, and the gap of 2.1 eV is HSE06's by our DFT code. These values leave out spin–orbit coupling, which narrows the ground state's gap by 0.28 eV.", "The study in r²SCAN has these doubts. The closed shell at a charge of −1 came out unstable beside a stable open one, from whose structure it wasn't started. So a lower form or spin of it may have been missed, and its energy and levels aren't settled. The hybrid ran only on its structures, so a level beside a charge of −1 isn't settled here either.", "As the Fermi level rises through the gap, the defect's charge seems to go from 0 to −3. (0/−3) isn't settled: at a charge of −1, a further hole may well be held like the one before it, but this method can't show by how much. The charge of 0 may not be stable at all, since the state at a charge of −1 may lie lower. No positive state was found to be stable in the gap.", "Counting from the valence-band top, the study from r²SCAN+rVV10's energies, in the same gap, has (0/−3) at 0.51 eV. Not all of that study's levels are settled.", "At a charge of −3, with two unpaired electrons and 79% of the atoms' spin on one Ni, it has 6 S at 2.51 to 2.61 Å, where Pa had 6 S at 2.62 Å. At a charge of 0, with one unpaired electron and 72% of the atoms' spin on one Ni, it has 6 S at 2.26 to 2.69 Å, where Pa had 6 S at 2.62 Å, and lies 0.3 Å off the site, and 2 S atoms have moved 0.8 to 0.9 Å towards the defect's site, and two S have formed a bond of 2.04 Å.", "Where Ni has a partly filled d or f shell, its levels are less sure, since its structures and spins come from semilocal functionals, and a hybrid too can misplace such a shell. Much of the conduction-band bottom lies on Pa, whose 5f levels r²SCAN+rVV10 misplaces, so the defect's levels are less sure than usual.", "These further numbers aren't settled. By HSE06's own states, at +1, 0, −1, −2 and −3, (−1/−2) lies 0.15 eV inside the valence band, and (0/−3) lies 0.45 eV above the valence-band top. The energy of so spread a hole depends on the cell. At its one k-point, the perfect crystal's highest filled level lies 0.10 eV below the valence-band top, and the hole gains up to 0.09 eV by exchange with itself.", "In r²SCAN another spin lay about as low at a charge of 0. The hybrid may not have been run with that spin, so such a charge may be more stable than it seems here."]}, "run_times": {"this_property": ["Our DFT code, r²SCAN single point, 2 runs (5 atoms): 4 s (54 k-points) and 6 s (256 k-points) on 4 vCPUs (AMD EPYC).", "Our DFT code, r²SCAN single point with band energies, 3 runs (5 atoms): from 4 s (54 k-points, bands at 9 k-points) to 6 s (128 k-points, bands at 4 k-points) on 4 vCPUs, summing to 16 s.", "Our DFT code, HSE06 single point (5 atoms, 54 k-points): 8 s on 16 vCPUs (Intel Xeon).", "Our DFT code, r²SCAN DFPT Γ-point phonons, permittivity and Born charges with their ground state (5 atoms, 5×5×5 k-mesh, 6×6×6 k-mesh for the field's response in a reduced basis, 10×10×10 k-mesh for the sum of the electric susceptibility): 2.3 min on 4 vCPUs (Intel Xeon).", "pydefect, finite-size charge corrections, 35 runs: 1 to 4 s each on 4 vCPUs, summing to 75 s.", "Its runs, timed or not, include those on the perfect crystal, and the semilocal search for the defect's structures."]}}